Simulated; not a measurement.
{"series": "Conductors on both sides of 15 atomic planes of Ta-terminated rock-salt TaN(111)", "what_changes": "the conductor, and with it the match of the lattices", "about": "These values are gathered from the members' own records, and the series may have further members that aren't given here. A pair of members is compared in the methods that have both. The methods disagree on it if two put it in opposite orders, each by more than any stated margin, and it's otherwise too close to tell if one is within that margin. Signs are counted likewise. A percentage is null where the mean size is within the margin. Agreement between methods doesn't show that they're right.", "quantities": [{"quantity": "the specific resistance at 300 K, in fΩ m²", "methods_and_checks": ["Landauer transmission at zero bias between perfect leads, by plane-wave DFT, with every method on one structure. The value is 1/G − (1/G₁ + 1/G₂)/2, where G₁ and G₂ are the ballistic conductances of the two leads alone. This method missed its lab check. On sharp joins of 27 pairs of elemental metals, the main method differed from the resistances measured in cold, mostly sputtered multilayers by a factor of 1.8 on average, with 16 too high, and several off by over threefold. A magnet counted by a quarter of the sum of its two spins' resistances. Without the 4 pairs that mix most in those samples the mean factor was 1.6. Where two pairs' measurements differ by over 75%, it ordered them rightly 83% of the time. Through a layer of h-BN it was many orders of magnitude under the one measurement, whose transferred sheet may not have been in clean contact. We found no usable measurement for a conducting liner, a residue or a compound's join."], "members": [{"member": "Cu(111)", "note": "13:9:13 cells of Cu:TaN:Cu, with their closest rows of metal atoms 14° apart and strains of up to 1.5%. Other forms, in r²SCAN: 3.07 (0.00 J/m² higher). These values are for the TaN's ideal Ta face. The lowest form that we found with N moved out from beneath such a face (2 N at the lower face and 2 N at the upper face, where each plane has 9 sites) is 0.49 J/m² lower in r²SCAN (6% of the two interfaces' summed works). Its resistance in fΩ m² is 5.26 in r²SCAN, 4.79 in PBEsol and 5.41 in LAK. That form also has another number of atoms at a conductor's face.", "r²SCAN": 3.94, "PBEsol": 3.67, "LAK": 4.08}, {"member": "Ir(111)", "note": "4:3:4 cells of Ir:TaN:Ir, with their closest rows of metal atoms 30° apart and strains of up to 0.7%. These values are for the TaN's ideal Ta face. The lowest form that we found with N moved out from beneath such a face (1 N at the upper face, where each plane has 3 sites) is 0.89 J/m² higher in r²SCAN (14% of that interface's work). So small a repeat can't show whether a smaller share would gain.", "r²SCAN": 2.11, "PBEsol": 1.95, "LAK": 2.22, "PBEsol+SOC": 2.05}, {"member": "Mo(110)", "note": "6:5:6 cells of Mo:TaN:Mo, with their closest rows of metal atoms 19° apart and strains of up to 0.9%. The TaN is buckled or distorted, with its atoms 0.3 Å from its crystal's sites on average, and up to 0.6 Å. These values are for the TaN's ideal Ta face. The lowest form that we found with N moved out from beneath such a face (2 N at the lower face and 2 N at the upper face, where each plane has 5 sites) is 1.08 J/m² lower in r²SCAN (10% of the two interfaces' summed works). Its resistance in fΩ m² is 4.3 in r²SCAN, 3.93 in PBEsol and 4.5 in LAK.", "r²SCAN": 2.98, "PBEsol": 2.72, "LAK": 3.14}, {"member": "NiAl(110)", "note": "8:11:8 cells of NiAl:TaN:NiAl, with their closest rows of metal atoms 8° apart and strains of up to 2.4%. The TaN is buckled or distorted, with its atoms 0.4 Å from its crystal's sites on average, and up to 0.8 Å. Other forms, in r²SCAN: 3.52 (0.03 J/m² higher). These values are for the TaN's ideal Ta face. The lowest form that we found with N moved out from beneath such a face (3 N at the lower face and 2 N at the upper face, where each plane has 11 sites) is 0.28 J/m² lower in r²SCAN (3% of the two interfaces' summed works). Its resistance in fΩ m² is 3.76 in r²SCAN, 3.44 in PBEsol and 3.95 in LAK.", "r²SCAN": 3.36, "PBEsol": 3.25, "LAK": 3.44}, {"member": "Rh(111)", "note": "4:3:4 cells of Rh:TaN:Rh, with their closest rows of metal atoms 30° apart and strains of up to 0.1%. These values are for the TaN's ideal Ta face. The lowest form that we found with N moved out from beneath such a face (1 N at the upper face, where each plane has 3 sites) is 0.58 J/m² higher in r²SCAN (10% of that interface's work). So small a repeat can't show whether a smaller share would gain.", "r²SCAN": 1.86, "PBEsol": 1.73, "LAK": 1.94}, {"member": "Ru(0001)", "note": "4:3:4 cells of Ru:TaN:Ru, with their closest rows of metal atoms 30° apart and strains of up to 0.3%. These values are for the TaN's ideal Ta face. The lowest form that we found with N moved out from beneath such a face (1 N at the upper face, where each plane has 3 sites) is 0.25 J/m² higher in r²SCAN (4% of that interface's work). So small a repeat can't show whether a smaller share would gain.", "r²SCAN": 2.16, "PBEsol": 2.0, "LAK": 2.26}], "agreement": {"margin": 0.02, "all methods": {"on_each_member's_sign": {"agree": 6, "disagree": 0}, "on_each_pair's_order": {"agree": 15, "disagree": 0}}, "PBEsol against r²SCAN": {"on_each_member's_sign": {"agree": 6, "disagree": 0}, "on_each_pair's_order": {"agree": 15, "disagree": 0}, "mean_difference": -0.182, "mean_absolute_difference_as_percent_of_the_mean_size": 6.6, "mean_absolute_difference_in_changes_between_members_as_percent_of_their_mean_size": 7.9}, "LAK against r²SCAN": {"on_each_member's_sign": {"agree": 6, "disagree": 0}, "on_each_pair's_order": {"agree": 15, "disagree": 0}, "mean_difference": 0.112, "mean_absolute_difference_as_percent_of_the_mean_size": 4.1, "mean_absolute_difference_in_changes_between_members_as_percent_of_their_mean_size": 3.9}}}, {"quantity": "the work of adhesion (the least, where several interfaces were parted), in J/m²", "methods_and_checks": ["Plane-wave DFT, at 0 K, with the other methods as single points. Works of adhesion missed our lab check, on 12 similar pairs, nearly all with Cu. Clean cells at 0 K differed from the measurements, most of which were made hot, by 99% of their size on average (10 too high)."], "members": [{"member": "Cu(111)", "note": "13:9:13 cells of Cu:TaN:Cu, with their closest rows of metal atoms 14° apart and strains of up to 1.5%. These values are for the TaN's ideal Ta face. The lowest form that we found with N moved out from beneath such a face (2 N at the lower face and 2 N at the upper face, where each plane has 9 sites) is 0.49 J/m² lower in r²SCAN (6% of the two interfaces' summed works). Parting that form where it has such N takes 2.99 and 3.05 J/m² in r²SCAN, counted to bare TaN that keeps the moved N, and not to the ideal bare face, which mostly lies higher. That form also has another number of atoms at a conductor's face.", "r²SCAN": 4.04, "PBEsol": 4.31, "RPBE": 3.33}, {"member": "Ir(111)", "note": "4:3:4 cells of Ir:TaN:Ir, with their closest rows of metal atoms 30° apart and strains of up to 0.7%. These values are for the TaN's ideal Ta face. The lowest form that we found with N moved out from beneath such a face (1 N at the upper face, where each plane has 3 sites) is 0.89 J/m² higher in r²SCAN (14% of that interface's work). So small a repeat can't show whether a smaller share would gain.", "r²SCAN": 6.15, "PBEsol": 6.32, "RPBE": 5.33}, {"member": "Mo(110)", "note": "6:5:6 cells of Mo:TaN:Mo, with their closest rows of metal atoms 19° apart and strains of up to 0.9%. The TaN is buckled or distorted, with its atoms 0.3 Å from its crystal's sites on average, and up to 0.6 Å. These values are for the TaN's ideal Ta face. The lowest form that we found with N moved out from beneath such a face (2 N at the lower face and 2 N at the upper face, where each plane has 5 sites) is 1.08 J/m² lower in r²SCAN (10% of the two interfaces' summed works). Parting that form where it has such N takes 3.89 J/m² in r²SCAN, counted to bare TaN that keeps the moved N, and not to the ideal bare face, which mostly lies higher.", "r²SCAN": 5.23, "PBEsol": 5.43, "RPBE": 4.58}, {"member": "NiAl(110)", "note": "8:11:8 cells of NiAl:TaN:NiAl, with their closest rows of metal atoms 8° apart and strains of up to 2.4%. The TaN is buckled or distorted, with its atoms 0.4 Å from its crystal's sites on average, and up to 0.8 Å. These values are for the TaN's ideal Ta face. The lowest form that we found with N moved out from beneath such a face (3 N at the lower face and 2 N at the upper face, where each plane has 11 sites) is 0.28 J/m² lower in r²SCAN (3% of the two interfaces' summed works). Parting that form where it has such N takes 2.96 and 3.30 J/m² in r²SCAN, counted to bare TaN that keeps the moved N, and not to the ideal bare face, which mostly lies higher.", "r²SCAN": 4.05, "PBEsol": 4.2, "RPBE": 3.45}, {"member": "Rh(111)", "note": "4:3:4 cells of Rh:TaN:Rh, with their closest rows of metal atoms 30° apart and strains of up to 0.1%. These values are for the TaN's ideal Ta face. The lowest form that we found with N moved out from beneath such a face (1 N at the upper face, where each plane has 3 sites) is 0.58 J/m² higher in r²SCAN (10% of that interface's work). So small a repeat can't show whether a smaller share would gain.", "r²SCAN": 5.95, "PBEsol": 6.17, "RPBE": 5.13}, {"member": "Ru(0001)", "note": "4:3:4 cells of Ru:TaN:Ru, with their closest rows of metal atoms 30° apart and strains of up to 0.3%. These values are for the TaN's ideal Ta face. The lowest form that we found with N moved out from beneath such a face (1 N at the upper face, where each plane has 3 sites) is 0.25 J/m² higher in r²SCAN (4% of that interface's work). So small a repeat can't show whether a smaller share would gain.", "r²SCAN": 5.84, "PBEsol": 6.05, "RPBE": 5.06}], "agreement": {"margin": 0.05, "all methods": {"on_each_member's_sign": {"agree": 6, "disagree": 0}, "on_each_pair's_order": {"agree": 14, "disagree": 1}}, "PBEsol against r²SCAN": {"on_each_member's_sign": {"agree": 6, "disagree": 0}, "on_each_pair's_order": {"agree": 14, "disagree": 0, "too_close_to_tell": 1}, "mean_difference": 0.203, "mean_absolute_difference_as_percent_of_the_mean_size": 3.9, "mean_absolute_difference_in_changes_between_members_as_percent_of_their_mean_size": 4.5}, "RPBE against r²SCAN": {"on_each_member's_sign": {"agree": 6, "disagree": 0}, "on_each_pair's_order": {"agree": 14, "disagree": 0, "too_close_to_tell": 1}, "mean_difference": -0.73, "mean_absolute_difference_as_percent_of_the_mean_size": 14.0, "mean_absolute_difference_in_changes_between_members_as_percent_of_their_mean_size": 10.0}}}]}